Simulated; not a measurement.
{"formula": "Y4In3Te8", "space_group": "C2/m", "property": "electric field gradients and quadrupole couplings", "method": {"name": "r²SCAN+rVV10", "program": "dft", "known_error": "In our tests on 74 crystals, 83 quadrupole couplings of various elements lay typically 10% from the measured ones, and within 25% four times in five, though small ones can be far off."}, "notes": ["The gradients are for atoms at rest. Vzz is the tensor's principal value of largest size. A coupling is the size of eQVzz/h, for the isotope's tabulated quadrupole moment Q (Stone, IAEA, INDC(NDS)-0833, 2021). A site's number counts its element's sites in the structure's order.", "Spin–orbit coupling is left out, which can move the gradients at and beside In and Te. In our tests it moved some heavy elements' by next to nothing, and Bi's in Bi₂Se₃ by over half."], "caution": "Some of these results are doubtful; see the notes after them.", "structure": {"cell": {"a": 12.558, "b": 12.454, "c": 8.745, "beta": 133.99}, "sites": [["Y", "2a", 0, 0, 0], ["Y", "2c", 0, 0, 0.5], ["Y", "4e", 0.25, 0.25, 0], ["In", "2d", 0, 0.5, 0.5], ["In", "4f", 0.25, 0.25, 0.5], ["Te", "4g", 0, 0.2505, 0], ["Te", "4h", 0, 0.2453, 0.5], ["Te", "4i", 0.2368, 0, 0.489], ["Te", "4i", 0.2445, 0, 0.9913]], "relaxed_in": "r²SCAN+rVV10", "starting_structure": "a calculated one from the Alexandria database"}, "values": {"sites": {"Y1": {"Vzz_1e21_V_per_m2": -3.17, "asymmetry": 0.36}, "Y2": {"Vzz_1e21_V_per_m2": -3.08, "asymmetry": 0.52}, "Y3": {"Vzz_1e21_V_per_m2": 1.13, "asymmetry": 0.16}, "In1": {"Vzz_1e21_V_per_m2": -1.53, "asymmetry": 0.98, "isotope": "115In", "quadrupole_coupling_size_MHz": 28.6, "highest_NQR_line_MHz": 4.38}, "In2": {"Vzz_1e21_V_per_m2": -2.94, "asymmetry": 0.42, "Vzz_axis": "along b (towards a neighbouring Te)", "isotope": "115In", "quadrupole_coupling_size_MHz": 54.8, "highest_NQR_line_MHz": 9.0}, "Te1": {"Vzz_1e21_V_per_m2": -14.5, "asymmetry": 0.94}, "Te2": {"Vzz_1e21_V_per_m2": 5.36, "asymmetry": 0.61}, "Te3": {"Vzz_1e21_V_per_m2": 25.6, "asymmetry": 0.52}, "Te4": {"Vzz_1e21_V_per_m2": -8.91, "asymmetry": 0.1}}}, "ground_state": {"method": "r²SCAN+rVV10", "program": "dft", "energy_above_hull_meV_per_atom": 90, "magnetic_order": "none"}, "notes_on_the_results": {"notes": ["By Löwdin's projections, In1's p orbital along the axis of Vzz holds 0.44 electrons, and the two across it 0.42 each on average; In2's p orbital along the axis of Vzz holds 0.53 electrons, and the two across it 0.51 each on average. These counts move charge from anions to cations, so they compare only between sites with like neighbours, and to about 0.03 electron. In our tests an imbalance of under 0.2 electron followed the gradient poorly.", "At Y1, Y2, Y3, Te1, Te2, Te3 and Te4, a coarser mesh of k-points may change the gradient by up to a quarter, or by 0.04 × 10²¹ V/m² where it is small.", "Where the asymmetry is near 1, Vzz's sign and axis say little."]}, "run_times": {"this_property": ["r²SCAN+rVV10 single point with electric field gradients, 2 runs (15 atoms): 41 s (192 k-points) and 46 s (384 k-points) on 16 vCPUs (Intel Xeon).", "r²SCAN+rVV10 single point (15 atoms, 192 k-points): 58 s on 16 vCPUs (Intel Xeon).", "Together these used 39 vCPU-minutes."]}}